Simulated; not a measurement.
{"formula": "AgPS", "space_group": "Pnma", "property": "point defect", "of": {"defect": "Cl on S's site"}, "method": {"name": "HSE06 supercell at one k-point, with the atoms held where r²SCAN left them after a search in PBEsol, and corrected for its size", "program": "VASP 6.6.1, with our DFT code for the band gap and the permittivities, and pydefect 0.10.1 for the correction"}, "notes": ["Only the nearest neighbours are listed, so longer bonds may be left out.", "The remaining notes are on the crystal's structure and ground state.", "r²SCAN puts Cu's and Ag's filled d levels too high, so such a compound's gap is typically 0.6 to 1.1 eV too narrow, and can close."], "caution": "Some of these results are doubtful; see the notes after them.", "structure": {"cell": {"a": 11.992, "b": 3.541, "c": 5.878}, "sites": [["Ag", "4c", 0.1468, 0.25, 0.0913], ["P", "4c", 0.0013, 0.25, 0.3739], ["S", "4c", 0.3428, 0.25, 0.2666]], "relaxed_in": "r²SCAN", "starting_structure": "a calculated one from the Alexandria database"}, "values": {"host_band_gap_eV": 0.89, "stable_charges": [1, -1], "transition_levels": [{"charges": "+1/-1", "above_valence_band_eV": 0.5, "below_conduction_band_eV": 0.39}]}, "ground_state": {"method": "r²SCAN", "program": "our DFT code", "energy_above_hull_meV_per_atom": 35, "magnetic_order": "none"}, "notes_on_the_results": {"notes": ["Charges from +1 to −1 were calculated, in a supercell of 72 atoms whose images lie 11.8 Å apart. There, at one mean-value k-point, away from Γ, VASP relaxed twelve defect structures with PBEsol, and then, with r²SCAN, the best at each charge that the defect held. A relaxation stops, often at its first step in the second functional, once it is predicted to gain under 4 meV more in the first or 8 meV in the second, and that gain is counted. One that runs out of steps may have up to 50 meV left. The size correction (after Kumagai and Oba) uses a static permittivity of 9.6 to 10.6 by axis, from our DFT code's perturbation theory with r²SCAN. That functional gives this crystal a direct gap of only 0.49 eV, so the permittivity is a rough one, from a coarse k-mesh that avoids the points of high symmetry.", "VASP then ran HSE06 on three of the defect's structures and on the perfect cell, with the atoms held. Those are the states that were stable in r²SCAN or might become so, and the hybrid hasn't tested any other charge. The valence-band top is the perfect cell's highest level, moved by r²SCAN's step from its k-point to the true top, and the gap of 0.9 eV is HSE06's by our DFT code.", "As the Fermi level rises through the gap, the defect's charge goes from +1 to −1. (+1/−1) lies 0.50 eV above the valence-band top and 0.39 eV below the conduction-band bottom. It takes more than one electron at once (negative U), and there the charge 0 lies 0.20 eV higher.", "Counting from the valence-band top, the study from r²SCAN's energies, in the same gap, has (+1/−1) at 0.43 eV.", "At a charge of +1, it has 1 P at 2.09 Å, where S had 1 P at 2.07 Å. At a charge of −1, it has 3 Ag at 2.59 Å, where S had 1 P at 2.07 Å and 3 Ag at 2.57 to 2.61 Å (of which 1 P is now 3.24 Å away), and lies 1.2 Å off the site."], "on_the_method": {"known_error": "Twenty donors' levels were 0.13 eV from measured ones on average, but the eight deeper than 0.1 eV were 0.3 off and the worst 1.2."}}, "run_times": {"this_property": ["Our DFT code, r²SCAN single point (12 atoms, 48 k-points): 8 s on 4 vCPUs (AMD EPYC).", "Our DFT code, HSE06 single point with band energies (12 atoms, 64 k-points, bands at 1 k-point): 65 s on 16 vCPUs (AMD EPYC).", "Our DFT code, HSE06 single point (12 atoms, 64 k-points): 46 s on 16 vCPUs (AMD EPYC).", "Our DFT code, r²SCAN single point with band energies (12 atoms, 120 k-points, bands at 4 k-points): 10 s on 4 vCPUs (AMD EPYC).", "Our DFT code, r²SCAN DFPT permittivity and Born charges with their ground state (12 atoms, 30 k-points): 1.8 min on 16 vCPUs (AMD EPYC).", "Our DFT code, r²SCAN DFPT Γ-point phonons with their ground state (12 atoms, 30 k-points): 6.3 min on 16 vCPUs (AMD EPYC).", "pydefect, finite-size charge corrections, 13 runs: 2 to 3 s each on 4 vCPUs (AMD EPYC), summing to 34 s.", "Its runs, timed or not, include those on the perfect crystal, and the semilocal search for the defect's structures."]}}